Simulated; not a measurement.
{"formula": "Y2ScSb2", "space_group": "P4/mbm", "property": "electric field gradients and quadrupole couplings", "method": {"name": "r²SCAN+rVV10", "program": "dft", "known_error": "In our tests on 74 crystals, none a known magnet or with a U, 83 quadrupole couplings lay typically 10% from the measured ones, but small ones can be far off, and in four salts with nearly degenerate d orbitals Fe's Mössbauer splittings were mostly 1.6 to 3 times too large."}, "notes": ["The gradients are for atoms at rest. Vzz is the tensor's principal value of largest size. A coupling is the size of eQVzz/h, for the isotope's tabulated quadrupole moment Q (Stone, IAEA, INDC(NDS)-0833, 2021).", "Spin–orbit coupling is left out, which can move the gradients at and beside Sb. In our tests it moved some heavy elements' by next to nothing, and Bi's in Bi₂Se₃ by over half.", "The gradients are those of the magnetic state, whose order, uneven filling of the orbitals or slight distortion can give a site a gradient or an asymmetry that the structure's symmetry forbids. Where it makes a site's atoms differ, the largest is given. An NQR line leaves out the hyperfine field of that order, which would split it."], "caution": "Some of these results are doubtful; see the notes after them.", "values": {"sites": {"Y": {"Vzz_1e21_V_per_m2": 1.97, "asymmetry": 0.37}, "Sc": {"Vzz_1e21_V_per_m2": -0.85, "asymmetry": 0.0, "isotope": "45Sc", "quadrupole_coupling_size_MHz": 4.54, "highest_NQR_line_MHz": 0.973}, "Sb": {"Vzz_1e21_V_per_m2": 3.54, "asymmetry": 0.88, "Vzz_axis": "at right angles to c", "isotope": "121Sb", "quadrupole_coupling_size_MHz": 46.5, "highest_NQR_line_MHz": 12.5}}}, "structure": {"cell": {"a": 7.928, "c": 4.212}, "sites": [["Y", "4g", 0.1547, 0.6547, 0], ["Sc", "2b", 0, 0, 0.5], ["Sb", "4h", 0.3487, 0.8487, 0.5]], "relaxed_in": "r²SCAN+rVV10", "starting_structure": "a calculated one from the Alexandria database"}, "ground_state": {"method": "r²SCAN+rVV10", "program": "dft", "energy_above_hull_meV_per_atom": 80, "magnetic_order": "ferromagnetic"}, "notes_on_the_results": {"notes": ["By Löwdin's projections, Sb's p orbital along the axis of Vzz holds 1.25 electrons, and the two across it 1.33 each on average. These counts move charge from anions to cations, so they compare only between sites with like neighbours, and to about 0.03 electron. In our tests an imbalance of under 0.2 electron followed the gradient poorly.", "At Y and Sc, a coarser mesh of k-points may change the gradient by up to a quarter, or by 0.04 × 10²¹ V/m² where it is small.", "Where the asymmetry is near 1, Vzz's sign and axis say little.", "The remaining notes are on the crystal's structure and ground state.", "DFT often gives a metal weak moments that the real one lacks, so this one's may not be real."]}, "run_times": {"this_property": ["r²SCAN+rVV10 single point with electric field gradients, 2 runs (10 atoms, spin-polarised): 43 s (704 k-points) and 89 s (1,536 k-points) on 16 vCPUs (AMD EPYC).", "r²SCAN+rVV10 single point (10 atoms, 350 k-points, spin-polarised): 37 s on 16 vCPUs (AMD EPYC).", "Together these used 45 vCPU-minutes."]}}